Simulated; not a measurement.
{"formula": "CrHfF6", "space_group": "I4/mmm", "property": "magnetocrystalline anisotropy and orbital moments", "method": {"name": "r²SCAN with spin–orbit coupling, in the projected form, by second variation", "program": "dft", "known_error": "Our tests hardly cover such a crystal, and so don't give its error. r²SCAN has no unique form for spins that can tilt. On 60 random magnets with small cells, in the DFT code but with older PAW data and coarser k-meshes, the spin–orbit part in its multicollinear form, which we trust less, differed from the projected form's by a median of 21%, and had the other sign for 6. In the projected form, second variation came within 10% of self-consistent runs for 56 of the 58 of those that had both."}, "notes": ["These values belong to the calculated collinear order, which may well not be the real one, and another order would have others.", "Spin–orbit coupling is added to the collinear state by second variation. In r²SCAN the spin moments within atomic spheres are Cr ±3.16 μB. This calculation leaves out the U, so its moments and gap differ from the ground state's. Without spin–orbit coupling, and on a rough k-mesh, the gap is about 1.2 eV.", "With so heavy an element, second variation can be a third off a self-consistent result.", "None of the insulators with first-row d³ or high-spin d⁵ ions that we set against measurement had a measured anisotropy over 0.3 meV per magnetic atom. Where the calculated one was larger, PBE and r²SCAN have differed by as much as a factor of two or three.", "The remaining notes are on the crystal's structure and ground state.", "In our tests on five chlorides and bromides, the gap in r²SCAN with a U was up to 1.5 eV too narrow. We have tested no fluoride, whose gap may be several eV too narrow.", "r²SCAN+U can choose the wrong magnetic order, or give one to a crystal that really has none.", "With a U, an order of the d orbitals can distort a crystal far more than it really does."], "caution": "Some of these results are doubtful; see the notes after them.", "structure": {"cell": {"a": 5.682, "c": 8.569}, "sites": [["Cr", "2a", 0, 0, 0], ["Hf", "2b", 0, 0, 0.5], ["F", "4e", 0, 0, 0.2693], ["F", "8h", 0.2495, 0.2495, 0]], "relaxed_in": "r²SCAN+U (U = 1 eV on Cr)", "starting_structure": "a guess, made by putting other elements into another crystal's structure, and relaxing or resizing it with learned potentials"}, "values": {"anisotropy_constant_MJ_per_m3": 0.73, "anisotropy_energy_meV_per_magnetic_atom": 0.63, "easy_axis": "c", "direction_is_clear_of_the_known_error": null, "orbital_moments_μB": {"spins along c": {"Cr": -0.042}, "spins along [110]": {"Cr": -0.012}}}, "ground_state": {"method": "r²SCAN+U", "program": "dft", "energy_above_hull_meV_per_atom": 34, "magnetic_order": "antiferromagnetic"}, "notes_on_the_results": {"notes": ["In the calculated order, spins are opposed in all of the Cr–Cr pairs at 5.68 Å and in half at 5.87 Å. The real crystal's pattern can be another.", "These values may be far off, even in sign, since it is an insulator whose Cr has 4 of one spin's d orbitals, and none of the other's, over 80% full.", "The easiest direction comes out as c. Spins along [110] cost 0.63 meV per magnetic atom more, and along [1 −1 0], the hardest, 0.64. The barrier between the first two is K = 0.73 MJ/m³.", "In meV per magnetic atom, the energy along [110] less that along c is made of +0.63 from spin–orbit coupling in second variation and +0.00 from the dipolar fields between the atoms (without a sample's shape). Half the change in each element's spin–orbit energy is Cr +0.56, Hf +0.09, F −0.02. That splits what two elements cause together equally between them, and would add up to the first part if second order were exact.", "Orbital moments are means over a site's atoms, projected on orthogonalised (Löwdin) atomic orbitals, in second variation, and positive where parallel to the atom's spin.", "The dipolar part is summed over the spin density of the run without spin–orbit coupling. It leaves out each atom's field on itself, taking an atom to be all the points that lie nearest to it. With touching spheres as the atoms, it would be +0.02 meV per magnetic atom, in place of +0.00.", "In its projected form, r²SCAN sees the spin density only along the direction that is being tested, so a tilt of the spins away from that direction has no exchange field.", "The finest k-mesh has 256 points, with a smearing of 0.05 eV. The directions are compared by their free energies at that smearing. The PAW data and the cutoff, of 627 eV, are the defaults of the DFT code.", "The anisotropy is for 0 K, and includes the dipolar energy. We haven't tested the orbital moments against measurements. The anisotropy belongs to the distorted crystal, and can be quite different in space group Fm-3m, with which the relaxation began.", "The remaining notes are on the crystal's structure and ground state.", "The crystal's relaxation began in space group Fm-3m with 8 atoms in the primitive cell, and didn't keep that symmetry.", "The lowest calculated mixture of competing phases rests on the fitted energy of Cr, with which that metal's compounds are usually off by 0.1 eV for each of its atoms, and seldom by over 0.3. Alloys and other metal-rich compounds of Cr are left out in r²SCAN+U, and one of them might lower the mixture."]}, "run_times": {"this_property": ["r²SCAN single point (16 atoms, 32 k-points, spin-polarised): 14 s on 4 vCPUs (Intel Xeon).", "NumPy and SciPy, dipolar sum over the spin density: 10 s on 4 vCPUs (Intel Xeon).", "r²SCAN single point with force-theorem magnetic anisotropy, continued from the converged state, 2 runs (16 atoms, 32 k-points, spin-polarised): 63 s and 2.1 min (256-point k-mesh for the non-self-consistent bands) on 4 vCPUs (Intel Xeon).", "Together these used 14 vCPU-minutes."]}}